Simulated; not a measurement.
{"formula": "Ti5CuSn3", "space_group": "P6_3/mcm", "property": "orbital make-up of the electronic states", "method": {"name": "r²SCAN, with Löwdin's projections of the states", "program": "our DFT code", "known_error": "In our tests on 61 crystals, our DFT code and VASP agreed within 0.05 eV on a centre and 1 point on a share nine times in ten, but another choice of orbitals often changes a share by 10 to 60% of itself, and typically moves a centre by 0.1 eV, or by 0.3 for an early metal's d and 0.7 for a metal's p."}, "notes": ["Our DFT code projects the states on free atoms' orbitals, made orthogonal by Löwdin's method, and our own script averages over energy, so counts and shares are approximate.", "A shell's centre is the mean energy of the middle 80% of its filled states, over all its element's atoms, and its marks are the means around their 10% and 90% points. Its count includes its share of the bonds, so a formally empty shell has one too.", "Energies are from the Fermi level, and states are counted down to −12 eV, or −17 for Ti 3d, Sn 5s and Sn 5p. A shell may have gaps between its marks, so its centre is a mean and needn't be a level. Weight in a distant band can pull a mark far out, and the centre too.", "Densities of states are of both spins, and are converged to about 5%, except beside narrow peaks and in dips. Those at the Fermi level are averaged over about 0.1 eV, so beside a steep edge they take in its tail.", "The rest of the states lies in shells that aren't named, such as most elements' outer s, or in no orbital, as between the atoms. Most metals' empty p shells aren't projected on, so their neighbours' counts and shares take in part of that weight.", "These states are calculated without spin–orbit coupling, which would split Sn 5p.", "The remaining notes are on the crystal's structure and ground state.", "r²SCAN can give a metal moments that are too large, or that the real one lacks, and can choose the wrong order."], "values": {"filled_shells": {"Ti 3d": {"electrons_per_atom": 3.0, "centre_eV": -1.5, "lower_mark_eV": -4.3, "upper_mark_eV": -0.3}, "Cu 3d": {"electrons_per_atom": 9.7, "centre_eV": -3.31, "lower_mark_eV": -3.9, "upper_mark_eV": -2.1}, "Sn 5s": {"electrons_per_atom": 1.4, "centre_eV": -7.98, "lower_mark_eV": -9.4, "upper_mark_eV": -4.7}, "Sn 5p": {"electrons_per_atom": 3.2, "centre_eV": -2.92, "lower_mark_eV": -5.4, "upper_mark_eV": -1.2}}, "states_at_the_fermi_level_per_eV_per_atom": 0.64, "mean_states_per_eV_per_atom_in_ranges_from_the_fermi_level": {"−1.5 to 0 eV": 0.85, "−0.3 to 0 eV": 0.72, "0 to 0.3 eV": 0.73, "0 to 1.5 eV": 0.96}, "shares_at_the_fermi_level_percent": {"Ti 3d": 86, "Sn 5p": 4, "Cu 3d": 3, "the rest": 7}, "states_at_the_fermi_level_per_eV_per_atom_of_its_element": {"Ti 3d": 0.98, "Cu 3d": 0.15, "Sn 5s": 0.007, "Sn 5p": 0.079}}, "structure": {"cell": {"a": 8.164, "c": 5.563}, "sites": [["Ti", "4d", "1/3", "2/3", 0], ["Ti", "6g", 0.2671, 0, 0.25], ["Cu", "2b", 0, 0, 0], ["Sn", "6g", 0.6168, 0, 0.25]], "relaxed_in": "r²SCAN", "starting_structure": "a calculated one from the Materials Project"}, "ground_state": {"method": "r²SCAN", "program": "our DFT code", "energy_above_hull_meV_per_atom": 0, "magnetic_order": "ferromagnetic"}, "notes_on_the_results": {"notes": ["Within 1.5 eV of the Fermi level the density of states, per eV and atom and averaged over about 0.1 eV, is highest (1.60) at +1.35 eV. Within 1.5 eV of the Fermi level it is lowest (0.64) at the Fermi level."]}, "run_times": {"this_property": ["Our DFT code, r²SCAN single point with density of states (18 atoms, 175 k-points, 1,200-point k-mesh for the density of states, spin-polarised): 4.3 min on 16 vCPUs (AMD EPYC)."]}}